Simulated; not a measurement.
{"formula": "ZrO2", "space_group": "Fm-3m", "property": "the optical frequencies, with the atoms that move in each", "method": {"name": "lattice dynamics at Γ, starting from the crystal as relaxed in LAK", "program": "VASP 6.6.1", "run_in": "LAK", "as_run": ["VASP calculated the vibrations at Γ from displacements in LAK, for the relaxed crystal."], "in_general": "The harmonic frequencies at the zone centre of the primitive cell are calculated in the ground state's own method and magnetic order, for a metal or an insulator. They leave out the longitudinal shift, anharmonicity and the rest of the zone, so they can't show that a crystal is stable. Against 15 or more crystals' measurements, r²SCAN's and HSE06's highest frequency was typically 2 or 3% off, more if soft. Our DFT code gives the force constants, or VASP the forces on displaced atoms, from which our own scripts take them. The scripts impose the crystal's symmetry and the acoustic sum rule, and find the modes.", "caveats": ["Pure ZrO₂ is cubic only when very hot. Cubic crystals measured at room temperature usually hold Y or Ca, with O vacancies. This is the pure oxide."]}, "notes": ["VASP calculated the vibrations at Γ from displacements in LAK, for the relaxed crystal."], "values": {"lowest_optical_vibration_at_Γ_in_cm⁻¹": 223, "highest_vibration_at_Γ_without_the_longitudinal_shift_in_cm⁻¹": 564}, "structure": {"cell": {"a": 5.133}, "sites": [["Zr", "4a", 0, 0, 0], ["O", "8c", 0.25, 0.25, 0.25]], "relaxed_in": "LAK", "starting_structure": "a measured one from the Crystallography Open Database"}, "notes_on_the_results": {"notes": ["Optical vibrations at Γ in cm⁻¹, each with the element that has the largest share of its kinetic energy: 223 (×3, 74% O), 564 (×3, 100% O). In a polar crystal these are the transverse frequencies.", "Each element's frequency in cm⁻¹, if one of its atoms moved in every primitive cell, all in step, with the other atoms held, as a root mean square over sites and directions: Zr 114 and O 421. That leaves out the forces between an atom and its own copies, the nearest 3.6 Å away, so an atom that moved alone could be far faster. The root mean square of all the frequencies at Γ, with the three acoustic ones as zero, is 350 cm⁻¹."]}, "run_times": {"this_calculation": ["VASP, LAK forces in one displaced cell for Γ phonons, 2 runs (3 atoms, 7×7×7 k-mesh): 28 to 52 s each on 16 vCPUs (AMD EPYC)."]}}